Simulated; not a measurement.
{"formula": "AgZn2AlTe4", "space_group": "I-42m", "property": "point defect", "of": {"defect": "N on Te's site"}, "method": {"name": "r²SCAN+rVV10 supercell at one k-point, searched from several starting structures in PBEsol, corrected for its size, and set against HSE06's band edges", "program": "VASP 6.6.1, with our DFT code for the band edges and the permittivity, and pydefect 0.10.1 for the correction", "known_error": "Twenty-four acceptors' levels were 0.26 eV from measured ones on average, and mostly too deep; formation energies were 0.5 eV off for Schottky and Frenkel pairs, nearly all in halides, and a like calculation of neutral oxygen vacancies was 0.8 eV off."}, "notes": ["Charges from +1 to −1 were calculated, in a supercell of 48 atoms whose images lie 11.5 Å apart. There, at one mean-value k-point, away from Γ, VASP relaxed eight defect structures with PBEsol, and then, with r²SCAN+rVV10, the best at each charge that the defect held. A relaxation stops, often at its first step in the second functional, once it is predicted to gain under 4 meV more in the first or 8 meV in the second, and that gain is counted. One that runs out of steps may have up to 50 meV left. The size correction (after Kumagai and Oba) uses a static permittivity of 10.0 to 10.1 by axis.", "N₂ is taken as no richer than at 1000 K and 1 bar, and all else is at 0 K.", "Only the nearest neighbours are listed, so longer bonds may be left out.", "The remaining notes are on the crystal's structure and ground state.", "r²SCAN+rVV10 puts Cu's and Ag's filled d levels too high, so such a compound's gap is typically 0.6 to 1.1 eV too narrow, and can close.", "With spin–orbit coupling a gap in r²SCAN+rVV10 is usually too narrow, so it needn't be nearer the real one than the gap without."], "caution": "Some of these results are doubtful; see the notes after them.", "values": {"host_band_gap_eV": 2.08, "stable_charges": [0, -1], "transition_levels": [{"charges": "0/-1", "above_valence_band_eV": 0.05, "below_conduction_band_eV": 2.03, "kind": "shallow acceptor"}], "formation_energy_with_fermi_level_at_valence_band_top_eV": {"0": 4.09, "-1": 4.14}, "formation_energy_with_fermi_level_in_mid_gap_eV": 3.1, "growth_for_these_energies": {"favours_the_defect": "most", "chemical_potentials_from_elements_at_0_K_eV": {"N": -1.89, "Te": 0.0}, "in_equilibrium_with": ["the phases into which the crystal would decompose, in its place", "elemental Te", "solid ZnTe from the Materials Project", "solid Ag₂Te from the Materials Project", "solid AlN from the Materials Project"]}}, "structure": {"cell": {"a": 6.202, "c": 12.129}, "sites": [["Ag", "2a", 0, 0, 0], ["Zn", "4d", 0, 0.5, 0.25], ["Al", "2b", 0, 0, 0.5], ["Te", "8i", 0.2406, 0.2406, 0.3719]], "relaxed_in": "r²SCAN+rVV10", "starting_structure": "a calculated one, made by putting other elements into a structure from the Materials Project or the Crystallography Open Database and relaxing it with the learned potential PET-OMat"}, "ground_state": {"method": "r²SCAN+rVV10", "program": "our DFT code", "energy_above_hull_meV_per_atom": 5, "magnetic_order": "none"}, "notes_on_the_results": {"notes": ["Aligned by the mean electrostatic potential, HSE06's valence-band top lies 0.29 eV below r²SCAN+rVV10's, and its conduction-band bottom 0.18 eV above r²SCAN+rVV10's, whose gap is 1.61 eV with the supercell's settings. These values leave out spin–orbit coupling, which narrows the ground state's gap by 0.22 eV. Unless it is said below, a deep level stays put while those edges move, so its depth changes by that edge's shift.", "The level (0/−1) is shallow: no deeper state of its hole was found by a search that began in PBEsol, and a hydrogen-like model with a calculated band mass of 0.39 free-electron masses binds it by roughly 0.052 eV.", "At a charge of −1, it has 1 Al at 1.84 Å, 2 Zn at 1.97 Å and 1 Ag at 2.30 Å, where Te had 1 Al at 2.62 Å, 2 Zn at 2.65 Å and 1 Ag at 2.76 Å, and 2 Zn atoms have moved 0.7 Å towards the defect's site.", "These energies put the crystal 5 meV per atom above its competing phases of other formulas, which is within the functional's error, so it is taken as level with them, which narrows the chemical potentials' range or fixes them.", "With the Fermi level at the valence-band top, the formation energy is 5.13 eV at a charge of +1. By these runs that charge is never stable, and in a larger cell the defect may not keep it."]}, "run_times": {"this_property": ["Our DFT code, r²SCAN single point, 2 runs (8 atoms): 8 s (36 k-points) and 14 s (200 k-points) on 4 vCPUs (Intel Xeon 6975P-C).", "Our DFT code, r²SCAN single point with band energies, 3 runs (8 atoms): from 8 s (36 k-points, bands at 13 k-points) to 22 s (36 k-points, bands at 49 k-points) on 4 vCPUs, summing to 38 s.", "Our DFT code, HSE06 single point with band energies (8 atoms, 75 k-points, bands at 2 k-points): 61 s on 16 vCPUs (Intel Xeon).", "Our DFT code, r²SCAN DFPT Γ-point phonons, permittivity and Born charges with their ground state (8 atoms, 75 k-points, 7×7×7 k-mesh for the density and further k-points of its own for the field's response): 3.4 min on 4 vCPUs (Intel Xeon 6975P-C).", "pydefect, finite-size charge corrections, 7 runs: 2 to 3 s each on 4 vCPUs, summing to 16 s.", "Its runs, timed or not, include those on the perfect crystal, and any on an element, but not those behind its hull of competing phases."]}}